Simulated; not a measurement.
{"formula": "Ga3AlAs4", "space_group": "P-43m", "property": "point defect", "of": {"defect": "C on As's site"}, "method": {"name": "HSE06 supercell at one k-point, with the atoms relaxed from where r²SCAN left them after a search in PBEsol, and corrected for its size, with r²SCAN's changes of energy in a larger supercell of 96 atoms", "program": "VASP 6.6.1, with our DFT code for the band gap and the permittivities, and pydefect 0.10.1 for the correction", "known_error": "Only two deep acceptors' levels were checked, which were 0.06 and 0.13 eV deeper than measured; those tests had no larger supercell and no relaxation in the hybrid."}, "notes": ["Charges from +1 to −1 were calculated, in a supercell of 48 atoms whose images lie 9.8 Å apart. There, at one mean-value k-point, away from Γ, VASP relaxed twelve defect structures with PBEsol, and then, with r²SCAN, the best at each charge that the defect held. A relaxation stops, often at its first step in the second functional, once it is predicted to gain under 4 meV more in the first or 8 meV in the second, and that gain is counted. One that runs out of steps may have up to 50 meV left. The size correction (after Kumagai and Oba) uses a static permittivity of 12.6.", "Only the nearest neighbours are listed, so longer bonds may be left out.", "A shallow level's depth isn't the hybrid's own, since the model takes its mass and permittivity from the study in r²SCAN.", "The remaining notes are on the crystal's structure and ground state.", "The gap in r²SCAN is typically 20 to 30% too narrow, by our tests."], "caution": "Some of these results are doubtful; see the notes after them.", "structure": {"cell": {"a": 5.671}, "sites": [["Ga", "3c", 0, 0.5, 0.5], ["Al", "1a", 0, 0, 0], ["As", "4e", 0.2498, 0.2498, 0.2498]], "relaxed_in": "r²SCAN", "starting_structure": "an ordered model of a disordered alloy, made by putting other elements into a structure from the Materials Project or the Crystallography Open Database and relaxing it with the learned potential PET-OMat"}, "values": {"host_band_gap_eV": 1.66, "stable_charges": [0, -1], "transition_levels": [{"charges": "0/-1", "above_valence_band_eV": 0.04, "below_conduction_band_eV": 1.62, "kind": "shallow acceptor"}]}, "ground_state": {"method": "r²SCAN", "program": "our DFT code", "energy_above_hull_meV_per_atom": 3, "magnetic_order": "none"}, "notes_on_the_results": {"notes": ["VASP then relaxed the perfect cell and three of the defect's structures in HSE06, on the same lattice. The perfect cell's atoms hardly moved. The valence-band top is the perfect cell's highest level, moved by r²SCAN's step from its k-point to the true top, and the gap of 1.7 eV is HSE06's by our DFT code.", "With r²SCAN, VASP also relaxed the states that are stable or nearly so in a larger supercell, of 96 atoms whose images lie 13.9 Å apart, and corrected them likewise. That changed their energies by −0.01 eV at −1. HSE06 wasn't run in that cell, and its energies at those charges are given the same changes.", "As the Fermi level rises through the gap, the defect's charge goes from 0 to −1. (0/−1) is shallow: no deeper state of its hole was found, and a hydrogen-like model with a calculated band mass of 0.5 free-electron masses binds it by roughly 0.043 eV. No positive state was found to be stable in the gap.", "Counting from the valence-band top, the study from r²SCAN's energies, in the same gap, has (0/−1) shallow, about 0.043 eV from the valence-band top by a hydrogen-like model.", "At a charge of −1, it has 1 Al at 2.01 Å and 3 Ga at 2.05 Å, where As had 1 Al at 2.45 Å and 3 Ga at 2.46 Å.", "In HSE06 some of the charge is in a band at a charge of 0, so that state is left out.", "The defect's own relaxation in HSE06 gained 0.01 eV at +1 and 0.00 eV at −1.", "These further numbers aren't settled. A state at a charge of 0 isn't counted, since some of the charge is in a band. If it is counted, then by HSE06's own states, at +1, 0 and −1, (0/−1) lies 0.28 eV inside the valence band. The energy of so spread a hole depends on the cell. At its one k-point, the perfect crystal's highest filled level lies 0.63 eV below the valence-band top, and the hole gains up to 0.12 eV by exchange with itself."]}, "run_times": {"this_property": ["Our DFT code, r²SCAN single point (8 atoms, 54 k-points): 5 s on 4 vCPUs (AMD EPYC).", "Our DFT code, HSE06 single point with band energies (8 atoms, 5×5×5 k-mesh, bands at 1 k-point): 34 s on 16 vCPUs (AMD EPYC).", "Our DFT code, r²SCAN single point with band energies (8 atoms, 5×5×5 k-mesh, bands at 4 k-points): 5 s on 4 vCPUs (AMD EPYC).", "Our DFT code, r²SCAN DFPT Γ-point phonons, permittivity and Born charges with their ground state (8 atoms, 128 k-points, 432-point k-mesh for the density and further k-points of its own for the field's response): 35 s on 16 vCPUs (AMD EPYC).", "pydefect, finite-size charge corrections, 13 runs: 2 to 3 s each on 4 vCPUs (AMD EPYC), summing to 27 s.", "Its runs, timed or not, include those on the perfect crystal, and the semilocal search for the defect's structures."]}}